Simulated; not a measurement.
{"formula": "ZrPd4Zn5", "space_group": "P4/mmm", "property": "orbital make-up of the electronic states", "method": {"name": "r²SCAN, with Löwdin's projections of the states", "program": "our DFT code", "known_error": "In our tests on 61 crystals, our DFT code and VASP agreed within 0.05 eV on a centre and 1 point on a share nine times in ten, but another choice of orbitals often changes a share by 10 to 60% of itself, and typically moves a centre by 0.1 eV, or by 0.3 for an early metal's d and 0.7 for a metal's p."}, "notes": ["Our DFT code projects the states on free atoms' orbitals, made orthogonal by Löwdin's method, and our own script averages over energy, so counts and shares are approximate.", "A shell's centre is the mean energy of the middle 80% of its filled states, over all its element's atoms, and its marks are the means around their 10% and 90% points. Its count includes its share of the bonds, so a formally empty shell has one too.", "In our tests against measurement (in arXiv:1505.05245 and arXiv:2007.11150), r²SCAN put the d states of Zn and Cd 1.6 to 3.2 eV too high.", "Energies are from the Fermi level, and states are counted down to −12 eV, or −17 for Zr 4d and Zn 3d. A shell may have gaps between its marks, so its centre is a mean and needn't be a level. Weight in a distant band can pull a mark far out, and the centre too.", "Densities of states are of both spins, and are converged to about 5%, except beside narrow peaks and in dips. Those at the Fermi level are averaged over about 0.1 eV, so beside a steep edge they take in its tail."], "caution": "Some of these results are doubtful; see the notes after them.", "structure": {"cell": {"a": 3.099, "c": 15.393}, "sites": [["Zr", "1a", 0, 0, 0], ["Pd", "2g", 0, 0, 0.2154], ["Pd", "2g", 0, 0, 0.4051], ["Zn", "1d", 0.5, 0.5, 0.5], ["Zn", "2h", 0.5, 0.5, 0.1228], ["Zn", "2h", 0.5, 0.5, 0.3096]], "relaxed_in": "r²SCAN", "starting_structure": "a calculated one from the Alexandria database"}, "values": {"filled_shells": {"Zr 4d": {"electrons_per_atom": 3.5, "centre_eV": -1.62, "lower_mark_eV": -5.0, "upper_mark_eV": -0.3}, "Pd 4d": {"electrons_per_atom": 9.6, "centre_eV": -3.28, "lower_mark_eV": -5.5, "upper_mark_eV": -2.0}, "Zn 3d": {"electrons_per_atom": 10.0, "centre_eV": -7.41, "lower_mark_eV": -7.8, "upper_mark_eV": -6.7}}, "states_at_the_fermi_level_per_eV_per_atom": 0.39, "mean_states_per_eV_per_atom_in_ranges_from_the_fermi_level": {"−1.5 to 0 eV": 0.38, "−0.3 to 0 eV": 0.41, "0 to 0.3 eV": 0.39, "0 to 1.5 eV": 0.35}, "shares_at_the_fermi_level_percent": {"Zr 4d": 32, "Pd 4d": 20, "Zn 3d": 1, "the rest": 47}, "states_at_the_fermi_level_per_eV_per_atom_of_its_element": {"Zr 4d": 1.25, "Pd 4d": 0.19, "Zn 3d": 0.01}}, "ground_state": {"method": "r²SCAN", "program": "our DFT code", "energy_above_hull_meV_per_atom": 42, "magnetic_order": "none"}, "notes_on_the_results": {"notes": ["Within 1.5 eV of the Fermi level the density of states, per eV and atom and averaged over about 0.1 eV, is highest (0.50) at −0.45 eV. Within 1.5 eV of the Fermi level it is lowest (0.26) at −1.30 eV.", "The rest of the states lies in shells that aren't named, such as most elements' outer s, or in no orbital, as between the atoms. At the Fermi level it is so large that the named shells are a poor description. Most metals' empty p shells aren't projected on, so their neighbours' counts and shares take in part of that weight."]}, "run_times": {"this_property": ["Our DFT code, r²SCAN single point with density of states (10 atoms, 363 k-points, 2,205-point k-mesh for the density of states): 19 s on 16 vCPUs (Intel Xeon)."]}}